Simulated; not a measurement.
{"formula": "Zr2Co", "space_group": "C2/m", "property": "orbital make-up of the electronic states", "method": {"name": "r²SCAN, with Löwdin's projections of the states", "program": "our DFT code", "known_error": "In our tests on 61 crystals, our DFT code and VASP agreed within 0.05 eV on a centre and 1 point on a share nine times in ten, but another choice of orbitals often changes a share by 10 to 60% of itself, and typically moves a centre by 0.1 eV, or by 0.3 for an early metal's d and 0.7 for a metal's p."}, "notes": ["Our DFT code projects the states on free atoms' orbitals, made orthogonal by Löwdin's method, and our own script averages over energy, so counts and shares are approximate.", "A shell's centre is the mean energy of the middle 80% of its filled states, over all its element's atoms, and its marks are the means around their 10% and 90% points. Its count includes its share of the bonds, so a formally empty shell has one too.", "Energies are from the Fermi level, and states are counted down to −12 eV, or −17 for Zr 4d. A shell may have gaps between its marks, so its centre is a mean and needn't be a level. Weight in a distant band can pull a mark far out, and the centre too.", "Densities of states are of both spins, and are converged to about 5%, except beside narrow peaks and in dips. Those at the Fermi level are averaged over about 0.1 eV, so beside a steep edge they take in its tail.", "The rest of the states lies in shells that aren't named, such as most elements' outer s, or in no orbital, as between the atoms. Most metals' empty p shells aren't projected on, so their neighbours' counts and shares take in part of that weight.", "The remaining notes are on the crystal's structure and ground state.", "r²SCAN puts the magnetic metals Cr, Fe and Co too low in energy beside many of their compounds, so one that has been made can seem unstable, most of all where that element is among its competing phases."], "structure": {"cell": {"a": 11.094, "b": 3.345, "c": 7.46, "beta": 125.81}, "sites": [["Zr", "4i", 0.0874, 0, 0.3747], ["Zr", "4i", 0.334, 0, 0.9223], ["Co", "4i", 0.3631, 0, 0.3243]], "relaxed_in": "r²SCAN", "starting_structure": "a calculated one from the Alexandria database"}, "values": {"filled_shells": {"Zr 4d": {"electrons_per_atom": 3.1, "centre_eV": -1.89, "lower_mark_eV": -3.5, "upper_mark_eV": -0.4}, "Co 3d": {"electrons_per_atom": 7.9, "centre_eV": -2.01, "lower_mark_eV": -3.1, "upper_mark_eV": -0.9}}, "states_at_the_fermi_level_per_eV_per_atom": 0.81, "mean_states_per_eV_per_atom_in_ranges_from_the_fermi_level": {"−1.5 to 0 eV": 1.05, "−0.3 to 0 eV": 0.87, "0 to 0.3 eV": 0.87, "0 to 1.5 eV": 1.1}, "shares_at_the_fermi_level_percent": {"Zr 4d": 63, "Co 3d": 21, "the rest": 16}, "states_at_the_fermi_level_per_eV_per_atom_of_its_element": {"Zr 4d": 0.77, "Co 3d": 0.51}}, "ground_state": {"method": "r²SCAN", "program": "our DFT code", "energy_above_hull_meV_per_atom": 55, "magnetic_order": "none"}, "notes_on_the_results": {"notes": ["Within 1.5 eV of the Fermi level the density of states, per eV and atom and averaged over about 0.1 eV, is highest (1.52) at +1.10 eV. Within 1.5 eV of the Fermi level it is lowest (0.79) at −0.10 eV."]}, "run_times": {"this_property": ["Our DFT code, r²SCAN single point with density of states (6 atoms, 12×12×12 k-mesh, 21×21×21 k-mesh for the density of states): 81 s on 16 vCPUs (AMD EPYC)."]}}